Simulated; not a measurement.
{"formula": "SnSe2", "space_group": "I-42d", "property": "lattice thermal conductivity", "of": {"temperature_K": 600}, "method": {"name": "the phonons' Boltzmann equation with three-phonon, four-phonon and isotope scattering, and wave-like tunnelling between branches, on forces from r²SCAN+rVV10", "program": "The DFT code, phono3py 4.13 and FourPhonon 1.3, with our own scripts for the force constants", "known_error": "In our test of r²SCAN near 300 K on 7 crystals with such strongly damped phonons, it was typically a factor of 1.4 from the measured value, and mostly too low."}, "notes": ["The conductivity is a mean over directions, for the perfect lattice as it is at 0 K, whether or not that survives to this temperature.", "The force constants were fitted to the forces in 156 randomly displaced supercells, with Born charges found by perturbation theory with r²SCAN.", "The strongest bonds set the cubic forces' share, which says little of a loosely held atom.", "The carriers' medians are weighted by the heat that each mode carries, and that of the free path needn't be the product of the other two. These medians follow whichever modes still carry the heat, so more scattering can raise them.", "Branches are counted from the lowest at each wavevector.", "The phonons' mesh has 2,366 wavevectors, and a listed mode's share of the heat is that of all its equivalent wavevectors together. The modes nearest Γ also stand for the longer waves that the mesh misses, so their shares, and those of the lowest frequencies, depend on the mesh. The four-phonon rates are sampled at random, so the lifetime and share of a mode that is scattered mostly that way can be far off.", "Tunnelling between branches is in the conductivity, and is left out of the shares of the heat and of the medians.", "Wavevectors q are in the reciprocal axes of the conventional cell.", "The values leave out spin–orbit coupling.", "The remaining notes are on the crystal's structure and ground state.", "The gap in r²SCAN+rVV10 is typically 20 to 30% too narrow, by our tests."], "caution": "Some of these results are doubtful; see the notes after them.", "structure": {"cell": {"a": 5.818, "c": 10.801}, "sites": [["Sn", "4a", 0, 0, 0], ["Se", "8d", 0.2739, 0.25, 0.125]], "relaxed_in": "r²SCAN+rVV10", "starting_structure": "a calculated one from the Alexandria database"}, "values": {"conductivity_W_per_m_K": 0.65, "conductivity_by_axis_W_per_m_K": {"a": 0.53, "b": 0.53, "c": 0.9}, "isotopically_pure_conductivity_W_per_m_K": 0.65, "conductivity_in_100_nm_grains_W_per_m_K": 0.58, "conductivity_by_axis_within_one_100_nm_grain_W_per_m_K": {"a": 0.47, "b": 0.47, "c": 0.79}, "frequency_below_which_heat_is_carried_in_100_nm_grains_cm-1": {"50%": 30, "90%": 91}, "percent_of_heat_by_the_lowest_three_branches_in_100_nm_grains": 73, "lattice_thermal_diffusivity_mm2_per_s": 0.49, "isochoric_heat_capacity_MJ_per_m3_K": 1.34, "heat_carriers": {"median_free_path_nm": 8.5, "median_speed_km_per_s": 1.4, "median_lifetime_ps": 5.6, "percent_of_heat_capacity_that_carries_half_the_heat": 1.8}, "frequency_below_which_heat_is_carried_cm-1": {"50%": 29, "90%": 88}, "percent_of_heat_by_frequency_cm-1": {"0 to 20": 29, "20 to 40": 44, "40 to 60": 7, "60 to 80": 7, "80 to 100": 6, "100 to 120": 3, "over 120": 3}, "percent_of_heat_by_branch": {"1": 33, "2": 22, "3": 21, "4": 2, "5": 4, "6": 3, "7 to 18": 15}, "modes_that_carry_the_most_heat": [{"branch": 3, "at": "q = (1/13, 0, 1/7)", "equivalent_wavevectors": 8, "frequency_cm-1": 19, "speed_km_per_s": 3.0, "lifetime_ps": 12, "percent_of_heat": 2.3}, {"branch": 3, "at": "q = (0, 0, 1/7)", "equivalent_wavevectors": 2, "frequency_cm-1": 12, "speed_km_per_s": 2.8, "lifetime_ps": 42, "percent_of_heat": 2.1}, {"branch": 1, "at": "q = (2/13, 1/13, 1/7)", "equivalent_wavevectors": 16, "frequency_cm-1": 15, "speed_km_per_s": 1.9, "lifetime_ps": 13, "percent_of_heat": 1.6}, {"branch": 3, "at": "q = (1/13, 0, 0)", "equivalent_wavevectors": 4, "frequency_cm-1": 11, "speed_km_per_s": 2.4, "lifetime_ps": 21, "percent_of_heat": 1.6}, {"branch": 1, "at": "q = (1/13, 0, 0)", "equivalent_wavevectors": 4, "frequency_cm-1": 6, "speed_km_per_s": 1.4, "lifetime_ps": 59, "percent_of_heat": 1.5}, {"branch": 2, "at": "q = (1/13, 0, 0)", "equivalent_wavevectors": 4, "frequency_cm-1": 9, "speed_km_per_s": 1.9, "lifetime_ps": 28, "percent_of_heat": 1.3}, {"branch": 3, "at": "q = (2/13, 1/13, 1/7)", "equivalent_wavevectors": 16, "frequency_cm-1": 30, "speed_km_per_s": 2.5, "lifetime_ps": 5.9, "percent_of_heat": 1.3}, {"branch": 3, "at": "q = (1/13, 1/13, 1/7)", "equivalent_wavevectors": 8, "frequency_cm-1": 23, "speed_km_per_s": 2.9, "lifetime_ps": 7.7, "percent_of_heat": 1.2}], "heat_capacity_weighted_anharmonic_linewidth_percent_of_frequency": 4.5, "that_linewidth_without_four_phonon_scattering_percent": 1.7, "cubic_forces_at_classical_thermal_displacements_percent_of_harmonic": 26, "four_phonon_percent_of_heat_carrying_phonons_scattering": 28, "tunnelling_percent_of_conductivity": 15}, "ground_state": {"method": "r²SCAN+rVV10", "program": "dft", "energy_above_hull_meV_per_atom": 67, "magnetic_order": "none"}, "notes_on_the_results": {"notes": ["The conductivity would be 53% higher without four-phonon scattering, and 1% higher in the relaxation-time approximation.", "Our own correction for the longest sound waves, which phono3py's mesh samples poorly, gives 6% of the conductivity.", "The grains' walls are taken to scatter every phonon. The conductivity in grains includes 0.10 W/(m K) of tunnelling, which was calculated again with the walls' scattering added to the modes' widths. The values by axis within one grain include tunnelling.", "Tunnelling isn't calculated again for the mean values without four-phonon scattering and with one isotope of each element, but is held at 0.10 W/(m K).", "By the fitted force constants, the lowest optical mode at Γ is 45 cm⁻¹, with 90% of its kinetic energy on Se; and the lowest mode of the waves that double the cell, at q = (1/2, 0, 1/2), is 29 cm⁻¹, with 53% of its kinetic energy on Se and 47% on Sn. Under 40 cm⁻¹ the fit can be off by tens of cm⁻¹, and can hide a weak instability. A mode can be low because its atoms are heavy, so these shares needn't show which atom is held most loosely.", "At 600 K its phonons are strongly damped. Heat then also shifts their frequencies, which is left out, and can change the value by a third or more.", "A separate calculation of its harmonic spectrum, by frozen waves, found no imaginary mode at its own wavevectors.", "The remaining notes are on the crystal's structure and ground state.", "The crystal lies 67 meV per atom above another structure of this formula, a measured one (COD 1548807) in space group P-3m1."]}, "run_times": {"this_property": ["Drawing of randomly displaced supercells: 1 s on 4 vCPUs (AMD EPYC).", "r²SCAN+rVV10 single point, 86 runs: from 9 s to 19 s (both of those: 30 atoms, 2×2×2 k-mesh) on 16 vCPUs (AMD EPYC), summing to 16 min.", "r²SCAN+rVV10 single point, 74 runs: from 14 s (18 atoms, 9 k-points) to 26 s (24 atoms, 9 k-points) on 4 vCPUs (AMD EPYC), summing to 25 min.", "r²SCAN DFPT permittivity and Born charges with their ground state (6 atoms, 147 k-points, further k-points of its own for the field's response): 20 s on 16 vCPUs (AMD EPYC).", "phono3py and FourPhonon, phonon Boltzmann transport with three-phonon scattering and randomly sampled four-phonon processes, after a fit of force constants to given forces (6 atoms, 2,366 three-phonon q-points): 3.1 min on 16 vCPUs (AMD EPYC).", "Together these used 6.9 vCPU-hours."]}}